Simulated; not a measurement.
{"material": "amorphous SiO₂/largely crystalline HfO₂ with an oxide layer of 75% In and 25% Sr", "family": "dipole layers between amorphous silica and largely crystalline hafnia", "design": {"dopant": "In", "codopant": "Sr", "share": 25}, "added_cations_1e14_per_cm2": {"In": 5.44, "Sr": 1.81}, "method": "Learned potentials made this structure. NEP89 quenched the two films, and PET-MAD relaxed them, and then, with every mass set to 25 u, melted the middle of the stack at 5000 K, held it at 3200 K for 4.5 ps, cooled it to 1400 K in 9 ps and then to 100 K, and relaxed it. r²SCAN at 500 eV (PAW, Γ point, dipole correction) then relaxed it for up to 12 steps, towards 0.12 eV/Å. Atoms tagged 0 stayed where the potentials put them, and those tagged 2 moved as one body. The undoped stacks' and crystalline oxides' values were calculated beforehand in the DFT code, with the same PAW files. A threshold shift is the vacuum step of a blank, which is the same stack with a layer of HfO₂, less this stack's.", "check_against_measurements": "This method missed its check: for six elements, differences between mean shifts were 0.32 V off, where 0.25 was allowed and predicting no change gives 0.44. That supports a large change's direction, and not its size. The other quantities are unchecked. No measured shift was compared for In. Measured with Sr alone, in other stacks: the most negative of five caps of unknown dose (Kirsch et al., Applied Physics Letters, 2008), whose shifts were 0.25 to 0.6 V in size (Sivasubramani et al., VLSI Symposium 2007).", "limits": "There is no silicon channel, gate metal or fixed charge, and the layer was put at the interface by hand. The potentials have no explicit long-range electrostatics. PET-MAD's energies favour large dipoles more than r²SCAN's do, so it probably exaggerates differences between layers. The slab's free faces can set its gap. The melt's height is fixed by an assumed volume for each oxide, which the added thickness mostly repeats.", "note": "This is one small glass. Its step scatters from glass to glass by 0.6 to 1.2 V, depending on the layer, so only the mean of many is a prediction. A state's shares are as the DFT code divides it among the atoms, and another division would give other shares.", "zero_of_the_shifts": "The blank only adds HfO₂ to HfO₂, which should shift nothing, yet its vacuum step lies 0.26 ± 0.05 V from that of the stack with no layer, for an unknown cause. So the zero of these shifts is unsure by about that much, and those from the blank were mostly more negative than the measured ones.", "threshold_shift_of_all_cells_V": {"mean": -0.549, "standard_error": 0.076, "cells": 127, "mean_from_the_stack_with_no_layer": -0.278}, "r2SCAN": {"vacuum_step_hafnia_less_silica_eV": -1.272, "slab_gap_eV": 3.232, "highest_filled_state_shares": {"O": 0.95, "Si": 0.0, "Hf": 0.02, "In": 0.03, "Sr": 0.01}, "lowest_empty_state_shares": {"O": 0.55, "Si": 0.02, "Hf": 0.07, "In": 0.35, "Sr": 0.02}, "threshold_shift_V": -0.655, "largest_force_left_eV_per_angstrom": 0.084, "dopants": {"In": {"effective_coordination_number": 5.1, "oxygen_bond_angstrom": 2.152, "share_of_its_oxygens_on_Si": 0.28, "share_of_its_oxygens_on_Hf": 0.8}, "Sr": {"effective_coordination_number": 4.9, "oxygen_bond_angstrom": 2.547, "share_of_its_oxygens_on_Si": 0.5, "share_of_its_oxygens_on_Hf": 0.42}}, "Si_O_Si_bridges": 44, "oxygens_on_one_Si": 8, "O_O_bonds": 0}, "structure_from_the_learned_potentials": {"cell_angstrom": [10.5, 10.5, 29.0], "elements": "O O O O Si O O Si Si Si O O Si O O O O Si Si O O O O O Si Si O Si O O O O O Si Si Si O Si Si Si Si O O O O O O Si O O O O O O O O O O Si Si Si O O Si O O Si O O O Si O O O O O Hf O O Hf O O O O Hf O O O O O O O Hf O Hf O Hf O O Hf O O Hf Hf Hf Hf O Hf Hf O O Hf O O Hf O O O O O O Hf Hf O Hf O O O O O Hf Hf Hf O O Hf O Hf O O Hf O O O O O O O In In O In In Sr O O O Sr O O O In In", "tags": "1011010000011000100100010110010101111111100011011001010111101110100100012111122221221221111122111222111211122112121221212111211212122222122112221111111111111111111", "positions_angstrom": [[2.532, 6.796, 10.367], [8.428, 9.501, 7.445], [1.193, 2.576, 9.658], [9.864, 1.709, 11.274], [6.46, 1.243, 5.969], [7.442, 7.073, 12.11], [7.334, 5.438, 5.686], [0.918, 10.482, 6.483], [5.293, 10.36, 8.213], [8.407, 6.592, 6.144], [3.147, 2.494, 6.052], [0.476, 6.259, 12.993], [6.589, 8.005, 11.123], [2.041, 4.934, 6.022], [6.105, 4.55, 7.935], [6.341, 0.931, 7.561], [5.018, 10.239, 9.773], [0.314, 2.493, 8.296], [7.405, 8.448, 8.141], [1.59, 10.022, 10.272], [0.814, 1.424, 7.205], [8.409, 8.034, 5.314], [5.873, 8.886, 7.752], [4.479, 5.064, 10.277], [0.693, 5.272, 6.89], [4.894, 10.213, 11.387], [5.103, 1.24, 11.802], [3.574, 0.929, 6.097], [9.287, 2.164, 8.689], [5.504, 2.84, 9.764], [3.861, 0.274, 7.573], [5.118, 7.435, 10.774], [2.281, 0.068, 5.585], [0.469, 9.433, 9.279], [3.925, 6.378, 11.099], [10.486, 5.124, 12.0], [8.888, 4.89, 12.234], [1.074, 6.585, 9.674], [8.995, 1.213, 9.955], [7.889, 5.83, 13.074], [1.944, 10.285, 11.862], [7.872, 6.982, 7.636], [10.147, 10.115, 5.534], [5.003, 0.852, 5.299], [6.23, 9.399, 11.929], [0.184, 7.926, 9.729], [0.218, 3.897, 7.554], [6.199, 2.206, 11.087], [1.996, 1.438, 11.918], [9.927, 5.966, 6.119], [1.153, 6.205, 8.117], [7.419, 8.361, 9.773], [7.592, 0.254, 5.308], [3.49, 9.713, 11.983], [3.555, 4.084, 8.062], [7.461, 1.236, 10.476], [1.201, 2.22, 15.664], [2.244, 5.56, 14.881], [0.887, 2.384, 11.257], [6.264, 4.364, 6.304], [3.465, 6.569, 14.387], [9.594, 10.259, 9.607], [0.218, 5.463, 10.434], [4.898, 4.13, 8.976], [8.54, 6.403, 14.493], [6.743, 2.852, 5.854], [3.355, 4.049, 6.437], [0.789, 3.705, 12.165], [0.94, 9.397, 7.687], [4.732, 4.597, 5.748], [8.635, 9.6, 5.836], [1.088, 1.004, 19.099], [4.593, 9.509, 21.886], [5.858, 7.87, 19.782], [8.306, 9.416, 17.986], [8.673, 2.757, 14.423], [9.705, 4.619, 18.399], [7.362, 0.763, 23.646], [2.064, 9.507, 21.68], [0.822, 2.509, 23.268], [7.362, 7.765, 23.657], [5.811, 9.794, 17.732], [7.362, 4.258, 23.652], [4.919, 4.263, 23.694], [7.274, 2.535, 19.505], [4.918, 7.757, 23.697], [4.597, 2.511, 21.881], [0.393, 9.132, 18.781], [8.507, 0.803, 20.013], [8.526, 4.277, 20.026], [3.124, 5.155, 17.62], [3.497, 2.505, 18.004], [6.067, 2.51, 23.274], [9.84, 9.509, 21.889], [6.772, 6.174, 15.678], [8.304, 6.15, 17.892], [5.09, 4.146, 17.497], [4.92, 0.762, 23.697], [7.313, 6.018, 21.697], [6.066, 9.509, 23.278], [6.628, 0.928, 14.826], [2.9, 7.678, 19.848], [9.763, 2.575, 15.95], [0.817, 6.01, 23.27], [2.236, 2.543, 19.585], [2.174, 9.552, 19.467], [10.288, 4.57, 16.403], [3.479, 7.76, 22.166], [6.061, 6.01, 23.278], [6.821, 4.283, 16.364], [9.48, 0.529, 16.248], [8.726, 7.761, 22.179], [3.326, 4.266, 20.13], [7.312, 9.511, 21.693], [6.893, 6.213, 19.493], [4.596, 6.012, 21.878], [10.174, 4.263, 23.699], [6.079, 4.294, 19.367], [2.115, 7.763, 23.644], [6.083, 2.231, 17.86], [9.842, 6.013, 21.885], [2.261, 5.787, 19.34], [7.002, 9.453, 19.622], [3.384, 0.712, 20.036], [3.482, 4.261, 22.162], [8.963, 2.675, 17.968], [3.261, 9.696, 17.753], [2.069, 2.512, 21.68], [3.174, 8.053, 15.083], [2.115, 4.257, 23.637], [4.684, 0.836, 18.383], [3.484, 0.76, 22.163], [8.73, 4.262, 22.177], [10.175, 0.761, 23.697], [9.844, 2.513, 21.885], [0.82, 9.507, 23.27], [0.367, 6.339, 18.785], [8.732, 0.761, 22.174], [2.115, 0.758, 23.634], [8.447, 7.764, 19.997], [9.621, 7.784, 18.065], [2.066, 6.016, 21.684], [10.173, 7.758, 23.701], [7.317, 2.516, 21.691], [10.411, 7.848, 16.238], [5.661, 6.296, 17.66], [6.603, 5.151, 13.778], [6.822, 2.914, 12.359], [7.324, 10.133, 16.2], [9.767, 0.526, 18.382], [0.928, 3.962, 19.17], [0.145, 6.211, 15.009], [4.633, 8.135, 16.778], [1.346, 9.8, 15.366], [6.579, 8.221, 15.756], [4.802, 6.193, 15.229], [4.524, 3.347, 15.633], [8.229, 0.805, 13.036], [6.002, 0.78, 19.9], [3.694, 6.374, 12.738], [0.987, 9.791, 13.02], [2.518, 3.749, 15.926], [6.439, 3.056, 14.539]]}, "structure_after_r2SCAN": {"cell_angstrom": [10.5, 10.5, 29.0], "elements": "O O O O Si O O Si Si Si O O Si O O O O Si Si O O O O O Si Si O Si O O O O O Si Si Si O Si Si Si Si O O O O O O Si O O O O O O O O O O Si Si Si O O Si O O Si O O O Si O O O O O Hf O O Hf O O O O Hf O O O O O O O Hf O Hf O Hf O O Hf O O Hf Hf Hf Hf O Hf Hf O O Hf O O Hf O O O O O O Hf Hf O Hf O O O O O Hf Hf Hf O O Hf O Hf O O Hf O O O O O O O In In O In In Sr O O O Sr O O O In In", "tags": "1011010000011000100100010110010101111111100011011001010111101110100100012111122221221221111122111222111211122112121221212111211212122222122112221111111111111111111", "positions_angstrom": [[2.622, 6.849, 10.285], [8.428, 9.501, 7.445], [1.229, 2.554, 9.628], [9.91, 1.689, 11.227], [6.46, 1.243, 5.969], [7.571, 7.079, 11.987], [7.334, 5.438, 5.686], [0.918, 10.482, 6.483], [5.293, 10.36, 8.213], [8.407, 6.592, 6.144], [3.147, 2.494, 6.052], [0.632, 6.258, 12.781], [6.652, 8.007, 11.066], [2.041, 4.934, 6.022], [6.105, 4.55, 7.935], [6.341, 0.931, 7.561], [5.035, 10.246, 9.777], [0.314, 2.493, 8.296], [7.405, 8.448, 8.141], [1.691, 9.989, 10.189], [0.814, 1.424, 7.205], [8.409, 8.034, 5.314], [5.873, 8.886, 7.752], [4.523, 5.05, 10.261], [0.693, 5.272, 6.89], [4.943, 10.208, 11.39], [5.181, 1.23, 11.806], [3.574, 0.929, 6.097], [9.287, 2.164, 8.689], [5.491, 2.802, 9.722], [3.861, 0.274, 7.573], [5.214, 7.432, 10.627], [2.281, 0.068, 5.585], [0.511, 9.4, 9.272], [4.012, 6.407, 10.995], [10.612, 5.066, 11.88], [9.011, 4.868, 12.05], [1.148, 6.585, 9.656], [9.025, 1.182, 9.922], [8.04, 5.814, 12.901], [1.999, 10.246, 11.778], [7.872, 6.982, 7.636], [10.147, 10.115, 5.534], [5.003, 0.852, 5.299], [6.258, 9.358, 11.92], [0.227, 7.903, 9.768], [0.218, 3.897, 7.554], [6.252, 2.165, 11.008], [2.061, 1.392, 11.852], [9.927, 5.966, 6.119], [1.153, 6.205, 8.117], [7.493, 8.437, 9.756], [7.592, 0.254, 5.308], [3.542, 9.693, 11.983], [3.555, 4.084, 8.062], [7.487, 1.154, 10.41], [1.439, 2.079, 15.356], [2.429, 5.474, 14.653], [0.939, 2.34, 11.22], [6.264, 4.364, 6.304], [3.647, 6.51, 14.238], [9.652, 10.236, 9.607], [0.387, 5.354, 10.327], [4.898, 4.13, 8.976], [8.747, 6.346, 14.306], [6.743, 2.852, 5.854], [3.355, 4.049, 6.437], [0.881, 3.651, 12.146], [0.94, 9.397, 7.687], [4.732, 4.597, 5.748], [8.635, 9.6, 5.836], [1.357, 0.91, 18.686], [4.885, 9.401, 21.526], [6.138, 7.745, 19.518], [8.542, 9.317, 17.663], [8.858, 2.636, 14.133], [9.963, 4.521, 18.055], [7.654, 0.654, 23.286], [2.356, 9.399, 21.32], [1.114, 2.401, 22.908], [7.654, 7.657, 23.297], [6.029, 9.65, 17.473], [7.654, 4.15, 23.292], [5.211, 4.155, 23.334], [7.535, 2.427, 19.156], [5.21, 7.649, 23.337], [4.89, 2.403, 21.521], [0.621, 9.043, 18.506], [8.781, 0.696, 19.668], [8.783, 4.193, 19.669], [3.334, 5.048, 17.298], [3.741, 2.404, 17.662], [6.359, 2.402, 22.914], [10.132, 9.4, 21.529], [7.004, 6.093, 15.492], [8.539, 6.058, 17.522], [5.292, 4.037, 17.228], [5.212, 0.654, 23.337], [7.605, 5.91, 21.336], [6.358, 9.401, 22.918], [6.777, 0.829, 14.602], [3.161, 7.582, 19.47], [9.994, 2.458, 15.614], [1.109, 5.902, 22.91], [2.479, 2.449, 19.236], [2.421, 9.459, 19.124], [10.529, 4.447, 16.074], [3.771, 7.651, 21.805], [6.354, 5.902, 22.918], [7.021, 4.179, 16.117], [9.682, 0.423, 15.894], [9.018, 7.653, 21.819], [3.601, 4.157, 19.764], [7.604, 9.403, 21.332], [7.159, 6.084, 19.178], [4.888, 5.903, 21.518], [10.466, 4.155, 23.339], [6.336, 4.16, 19.067], [2.407, 7.655, 23.284], [6.336, 2.109, 17.528], [10.134, 5.905, 21.524], [2.502, 5.688, 19.01], [7.243, 9.341, 19.299], [3.635, 0.618, 19.686], [3.774, 4.153, 21.802], [9.215, 2.568, 17.631], [3.484, 9.634, 17.408], [2.361, 2.404, 21.32], [3.341, 7.988, 14.896], [2.407, 4.148, 23.277], [4.937, 0.738, 18.056], [3.776, 0.652, 21.803], [9.022, 4.154, 21.817], [10.467, 0.653, 23.337], [10.137, 2.405, 21.525], [1.112, 9.399, 22.91], [0.614, 6.235, 18.431], [9.024, 0.653, 21.814], [2.407, 0.649, 23.274], [8.717, 7.645, 19.652], [9.864, 7.69, 17.768], [2.358, 5.908, 21.324], [10.465, 7.65, 23.341], [7.609, 2.407, 21.331], [10.661, 7.82, 15.962], [5.888, 6.184, 17.437], [6.762, 5.138, 13.601], [6.944, 2.932, 12.193], [7.516, 10.016, 15.924], [10.01, 0.425, 18.027], [1.163, 3.868, 18.873], [0.362, 6.165, 14.786], [4.831, 8.016, 16.533], [1.588, 9.783, 15.185], [6.761, 8.128, 15.481], [4.976, 6.132, 15.088], [4.74, 3.252, 15.342], [8.428, 0.585, 12.902], [6.26, 0.68, 19.573], [3.859, 6.377, 12.61], [0.986, 9.75, 12.885], [2.741, 3.625, 15.598], [6.628, 2.974, 14.301]]}, "run_times": ["melt and quench of 2 cells with the learned potential PET-MAD, 64 runs (163 atoms): 2,027 to 4,912 s each on 4 vCPUs (AMD EPYC, Intel Xeon).", "r²SCAN relaxation, 127 runs (163 atoms): 136 to 1,043 s each on 16 vCPUs (AMD EPYC, Intel Xeon).", "HSE06 single point, 4 runs (163 atoms): 420 to 833 s each on 16 vCPUs (AMD EPYC, Intel Xeon)."]}